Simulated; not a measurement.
{"formula": "Cu4Au3", "space_group": "Immm", "property": "electric field gradients and quadrupole couplings", "method": {"name": "r²SCAN", "program": "dft", "known_error": "These runs use's own PAW data, which differ from the ground state's."}, "notes": ["The gradients are for atoms at rest. Vzz is the tensor's principal value of largest size. A coupling is the size of eQVzz/h, for the isotope's tabulated quadrupole moment Q (Stone, IAEA, INDC(NDS)-0833, 2021). A site's number counts its element's sites in the structure's order.", "Spin–orbit coupling is left out, which can move the gradients at and beside Au. In our tests it moved some heavy elements' by next to nothing, and Bi's in Bi₂Se₃ by over half."], "caution": "Some of these results are doubtful; see the notes after them.", "structure": {"cell": {"a": 2.785, "b": 3.594, "c": 19.749}, "sites": [["Cu", "4i", 0, 0, 0.281], ["Cu", "4i", 0, 0, 0.4267], ["Au", "2a", 0, 0, 0], ["Au", "4i", 0, 0, 0.1468]], "relaxed_in": "r²SCAN", "starting_structure": "a calculated one from the Alexandria database"}, "values": {"sites": {"Cu1": {"Vzz_1e21_V_per_m2": 1.09, "asymmetry": 0.43, "isotope": "63Cu", "quadrupole_coupling_size_MHz": 5.8, "highest_NQR_line_MHz": 2.99}, "Cu2": {"Vzz_1e21_V_per_m2": -0.9, "asymmetry": 0.46, "isotope": "63Cu", "quadrupole_coupling_size_MHz": 4.8, "highest_NQR_line_MHz": 2.48}, "Au1": {"Vzz_1e21_V_per_m2": 7.14, "asymmetry": 0.79, "Vzz_axis": "along b", "isotope": "197Au", "quadrupole_coupling_size_MHz": 94.4, "highest_NQR_line_MHz": 51.8}, "Au2": {"Vzz_1e21_V_per_m2": 8.08, "asymmetry": 0.5, "Vzz_axis": "along b", "isotope": "197Au", "quadrupole_coupling_size_MHz": 107, "highest_NQR_line_MHz": 55.7}}}, "ground_state": {"method": "r²SCAN", "program": "dft", "energy_above_hull_meV_per_atom": 4, "magnetic_order": "none"}, "notes_on_the_results": {"notes": ["By Löwdin's projections in the DFT code, Au1's d orbitals hold 9.75 electrons, and dxy + dx²−y² − (dxz + dyz)/2 − dz² is −0.02, with z along the axis of Vzz; Au2's d orbitals hold 9.75 electrons, and dxy + dx²−y² − (dxz + dyz)/2 − dz² is −0.02, with z along the axis of Vzz. These counts move charge from anions to cations, so they compare only between sites with like neighbours, and to about 0.03 electron. A positive imbalance makes Vzz more positive, but uneven p orbitals, which aren't counted, often outweigh it.", "The gradient at Au1 and Au2 is less sure than the known error says. Those of linear gold(I) were 11 to 38% too small, and those of square-planar gold(III) up to 1.9 mm/s off, most of all where the measured one is near zero.", "At Cu1 and Cu2, a coarser mesh of k-points may change the gradient by up to a quarter, or by 0.04 × 10²¹ V/m² where it is small."]}, "run_times": {"this_property": ["r²SCAN single point with electric field gradients (7 atoms, 4,320 k-points): 1.9 min on 4 vCPUs (Intel Xeon).", "r²SCAN single point with electric field gradients on a coarser k-mesh as a check (7 atoms, 2,352 k-points): 1.8 min on 4 vCPUs (Intel Xeon).", "r²SCAN single point (7 atoms, 880 k-points): 42 s on 4 vCPUs (AMD EPYC).", "Together these used 18 vCPU-minutes."]}}